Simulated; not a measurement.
{"material": "amorphous Si₅₈Al₁₅B₁₄Sr₁₃ oxynitride with 58% N", "nominal_atomic_percent": {"Al": 6.42, "B": 5.99, "N": 33.18, "O": 24.03, "Si": 24.82, "Sr": 5.56}, "how_its_cells_were_made": "The learned potential PET-MAD-S 1.6 cooled 6 melts of about 99 atoms (starting temperature 4000 to 4300 K) at 110 to 120 K/ps, with its pressure corrected to DFT's, to 45% of their starting temperature, and then to 300 K in a few ps. VASP, in r²SCAN+rVV10 without spin, then relaxed each glass's atoms and volume at 0 K. Springs kept the hot anions from pairing. So fast a quench leaves more disorder than a real glass has, and the composition may really crystallise or unmix.", "cell": "Number 6 of 6. One cell's values scatter about the glass's.", "atoms_in_the_cell": {"Al": 6, "B": 6, "N": 32, "O": 23, "Si": 24, "Sr": 5}, "structure": {"method": "A learned potential's quench, last relaxed in r²SCAN+rVV10 by our DFT code.", "cubic_cell_side_angstrom": 10.543, "positions_angstrom": {"Al": [[7.26, 4.26, 10.01], [1.58, 4.74, 4.81], [2.36, 9.54, 1.67], [0.07, 7.32, 3.45], [1.76, 4.46, 0.12], [7.92, 6.37, 8.2]], "B": [[4.97, 9.19, 0.19], [8.93, 0.06, 0.21], [8.2, 6.06, 2.35], [9.99, 3.95, 0.34], [7.2, 4.21, 7.2], [3.12, 3.69, 7.95]], "N": [[7.01, 9.72, 2.61], [2.5, 2.68, 7.19], [0.04, 4.65, 9.8], [5.24, 0.08, 0.38], [7.89, 0.1, 9.75], [4.98, 9.39, 4.69], [6.68, 5.61, 7.06], [0.5, 3.44, 1.38], [3.97, 1.28, 5.35], [10.26, 2.62, 7.72], [3.72, 8.61, 0.56], [9.52, 1.18, 0.89], [1.33, 8.06, 2.2], [4.3, 4.49, 7.48], [8.87, 2.81, 3.1], [9.58, 5.7, 7.5], [5.38, 6.5, 1.45], [6.85, 1.77, 1.18], [6.15, 8.43, 10.22], [1.14, 7.76, 7.66], [8.6, 3.75, 0.58], [9.56, 5.75, 2.71], [8.02, 7.28, 1.58], [2.38, 8.59, 5.66], [8.0, 3.94, 8.39], [4.17, 7.0, 6.3], [9.45, 8.84, 3.47], [0.07, 3.8, 4.46], [3.88, 7.1, 3.47], [2.93, 3.96, 9.37], [1.48, 0.15, 7.66], [2.63, 5.9, 1.05]], "O": [[7.15, 3.37, 6.13], [1.66, 5.75, 6.35], [7.1, 5.36, 2.87], [2.93, 3.69, 4.64], [5.18, 1.01, 3.08], [6.56, 7.44, 4.06], [10.23, 6.94, 5.24], [2.98, 10.22, 3.15], [5.56, 4.18, 10.15], [0.64, 1.36, 3.1], [5.97, 1.85, 8.85], [8.28, 8.08, 8.54], [9.29, 0.92, 4.92], [4.27, 6.4, 9.49], [6.27, 9.81, 7.84], [10.21, 9.42, 6.07], [7.4, 6.06, 9.93], [1.47, 5.97, 3.61], [1.61, 0.46, 0.88], [5.38, 5.27, 4.68], [7.65, 9.59, 5.29], [1.13, 1.71, 5.48], [9.24, 9.33, 0.72]], "Si": [[4.12, 0.22, 4.1], [8.41, 2.35, 1.51], [8.45, 8.85, 2.12], [0.55, 1.49, 1.5], [5.54, 6.37, 3.23], [1.16, 9.35, 6.75], [6.55, 9.07, 4.2], [9.75, 4.11, 8.31], [6.05, 0.41, 1.86], [2.75, 2.35, 5.52], [1.04, 1.74, 7.28], [3.87, 8.1, 4.89], [2.54, 7.21, 6.7], [0.18, 6.6, 6.73], [10.03, 4.1, 2.86], [9.23, 9.8, 4.85], [2.42, 6.78, 2.54], [6.69, 7.07, 0.51], [4.42, 4.78, 9.21], [6.45, 1.08, 10.13], [3.95, 6.87, 0.48], [10.32, 2.07, 4.29], [5.11, 5.56, 6.35], [7.15, 9.18, 8.99]], "Sr": [[6.06, 3.06, 3.98], [4.17, 0.48, 7.81], [0.01, 7.4, 10.32], [7.97, 1.34, 7.33], [8.32, 5.41, 5.05]]}}, "density": {"method": "The volume that VASP's r²SCAN+rVV10 gave after the learned potential's quench.", "known_error": "It was 4% from the measured density (root mean square) in 45 oxide glasses and dense films.", "g_per_cm3": 3.05}, "thermal_conductivity": {"method": "Calculated by the harmonic theory of Allen and Feldman, in r²SCAN+rVV10 without spin, by our plane-wave PAW DFT code. That relaxed the cell's atoms again at its volume, to 0.003 eV/Å, and found its force constants by perturbation theory, at 500 eV and Γ. They were interpolated to 4×4×4 wavevectors, with the long-ranged forces of the Born charges. A mode's diffusivity sums its couplings to the others by the heat flux, and we gave that sum's delta function a Gaussian's standard deviation of 1.7 meV, which is four spacings of the lower half of the modes. The modes have Bose–Einstein statistics, and the structure is frozen at every temperature. Anharmonicity, the long free paths of sound waves, any electrons' heat and a film's interfaces are left out.", "known_error": "It usually reads low, and it failed its check on films. For about 55 bulk oxide glasses at room temperature, it gave a median 0.8 of the measured value, and 0.65 to 1.1 for eight in ten. About a quarter of those were measured as diffusivities, which we multiplied by our own heat capacities. For 19 oxide and nitride films the median was 0.8 too, but that range was 0.5 to 1.6, and it predicted the changes between one laboratory's films no better than assuming none. In–Zn and In–Ga–Zn oxides read 0.45 to 0.75, and no oxide of Hf or Zr could be checked. Other temperatures are nearly unchecked, and the cold values can be much lower still, as Si₃N₄'s was at 100 K.", "at_300_k_w_per_m_k": 0.939, "along_x_y_and_z_at_300_k_w_per_m_k": [1.01, 1.04, 0.769], "by_temperature_w_per_m_k": {"100 K": 0.378, "150 K": 0.586, "200 K": 0.741, "250 K": 0.854, "300 K": 0.939, "400 K": 1.05, "500 K": 1.12, "600 K": 1.17}}, "dielectric_response": {"method": "Perturbation theory in r²SCAN+rVV10 by our DFT code, on a shifted 2×2×2 mesh, with the ions' part from the harmonic modes at Γ. One soft mode can dominate that part in a cell.", "known_error": "These weren't themselves checked against measurements. In 356 oxide cells both constants were a median 2% above those of a method in VASP, whose static constant erred by about 25% against measured oxides. That one was 1.6 to 1.8 times too high for five of nine films with much La or Zr, and only 0.4 to 0.6 of the four highest measured constants, those of Nb₂O₅, SrTa₂O₆, LaLuO₃ and a bismuth borate.", "electronic_dielectric_constant": 3.31, "static_dielectric_constant": 8.8, "mean_born_charges_e": {"Al": 2.79, "B": 1.92, "N": -2.23, "O": -1.91, "Si": 3.1, "Sr": 2.54}}, "run_times": ["r²SCAN+rVV10 relaxation, perturbation theory with a field and Allen–Feldman sums in our DFT code (96 atoms): 355 s on 16 vCPUs (AMD EPYC)."]}